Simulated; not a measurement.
{"formula": "Li3GaSiO5", "space_group": "Pna2_1", "property": "Raman spectrum", "method": {"name": "harmonic modes at Γ, from force constants, Born charges and Raman tensors by perturbation theory in r²SCAN, with Placzek's formula for a powder's areas at 532 nm and 300 K, off resonance", "program": "The DFT code, with our own scripts for the modes, their symmetries and their areas", "known_error": "In our tests on 40 insulators, half of 110 measured Raman lines were met within 1.4%, and nine in ten within 7%; the line of largest area was the one that is measured strongest in 8 of 10 crystals (whose spectra we took from memory), and no efficiency was set against a measured one."}, "notes": ["Strongest means of largest area. Widths aren't calculated, and a narrow line may stand taller.", "Only a few kinds of bond are examined in naming a mode's motion, so it may also stretch others.", "Stability away from Γ wasn't calculated.", "The remaining notes are on the crystal's structure and ground state.", "The gap in r²SCAN is typically 20 to 30% too narrow, by our tests."], "values": {"lines_allowed_by_symmetry": 117, "strongest_line_cm-1": 531, "strongest_line_percent_of_area": 18, "strongest_line_efficiency_1e-9_per_cm_per_sr": 21, "total_efficiency_1e-9_per_cm_per_sr": 120, "lines": [{"frequency_cm-1": 70, "symmetry": "A1", "area_percent_of_strongest": 2, "kinetic_energy_and_motion": "Ga 56%, O 32%"}, {"frequency_cm-1": 81, "symmetry": "B1", "area_percent_of_strongest": "<1", "kinetic_energy_and_motion": "Ga 51%, O 33%"}, {"frequency_cm-1": 99, "symmetry": "A2", "area_percent_of_strongest": "<1", "kinetic_energy_and_motion": "O 42%, Ga 30%, Si 18%; shifts SiO₄ groups"}, {"frequency_cm-1": 103, "symmetry": "B2", "area_percent_of_strongest": "<1", "kinetic_energy_and_motion": "O 53%, Si 25%; shifts SiO₄ groups"}, {"frequency_cm-1": 113, "symmetry": "A2", "area_percent_of_strongest": "<1", "kinetic_energy_and_motion": "Ga 60%, O 30%"}, {"frequency_cm-1": 140, "symmetry": "B1", "area_percent_of_strongest": "<1", "kinetic_energy_and_motion": "O 45%, Ga 28%, Si 20%; shifts SiO₄ groups"}, {"frequency_cm-1": 147, "symmetry": "A1", "area_percent_of_strongest": 6, "kinetic_energy_and_motion": "Ga 44%, O 41%"}, {"frequency_cm-1": 147, "symmetry": "B2", "area_percent_of_strongest": 2, "kinetic_energy_and_motion": "Ga 58%, O 27%"}, {"frequency_cm-1": 153, "symmetry": "B1", "area_percent_of_strongest": "<1", "kinetic_energy_and_motion": "Ga 46%, O 35%"}, {"frequency_cm-1": 166, "symmetry": "A2", "area_percent_of_strongest": 6, "kinetic_energy_and_motion": "O 51%, Si 26%, Ga 17%; shifts SiO₄ groups"}, {"frequency_cm-1": 180, "symmetry": "A1", "area_percent_of_strongest": 12, "kinetic_energy_and_motion": "O 49%, Si 23%, Ga 20%; shifts SiO₄ groups"}, {"frequency_cm-1": 186, "symmetry": "A2", "area_percent_of_strongest": "<1", "kinetic_energy_and_motion": "O 54%, Si 19%, Ga 16%"}, {"frequency_cm-1": 194, "symmetry": "B2", "area_percent_of_strongest": "<1", "kinetic_energy_and_motion": "O 46%, Ga 36%"}, {"frequency_cm-1": 204, "symmetry": "A1", "area_percent_of_strongest": 3, "kinetic_energy_and_motion": "O 51%, Ga 24%, Li 16%"}, {"frequency_cm-1": 213, "symmetry": "B1", "area_percent_of_strongest": "<1", "kinetic_energy_and_motion": "O 46%, Ga 35%"}, {"frequency_cm-1": 224, "symmetry": "A1", "area_percent_of_strongest": 6, "kinetic_energy_and_motion": "O 70%; turns SiO₄ groups"}, {"frequency_cm-1": 225, "symmetry": "A2", "area_percent_of_strongest": 3, "kinetic_energy_and_motion": "O 57%, Ga 25%, Li 16%"}, {"frequency_cm-1": 230, "symmetry": "B2", "area_percent_of_strongest": "<1", "kinetic_energy_and_motion": "O 80%; turns SiO₄ groups"}, {"frequency_cm-1": 230, "symmetry": "A2", "area_percent_of_strongest": "<1", "kinetic_energy_and_motion": "O 66%"}, {"frequency_cm-1": 239, "symmetry": "B1", "area_percent_of_strongest": 3, "kinetic_energy_and_motion": "O 81%; turns SiO₄ groups"}, {"frequency_cm-1": 244, "symmetry": "A2", "area_percent_of_strongest": "<1", "kinetic_energy_and_motion": "O 55%, Ga 24%, Li 17%"}, {"frequency_cm-1": 247, "symmetry": "B2", "area_percent_of_strongest": "<1", "kinetic_energy_and_motion": "Ga 52%, O 41%"}, {"frequency_cm-1": 255, "symmetry": "A1", "area_percent_of_strongest": 6, "kinetic_energy_and_motion": "O 45%, Ga 25%, Si 15%"}, {"frequency_cm-1": 265, "symmetry": "B1", "area_percent_of_strongest": "<1", "kinetic_energy_and_motion": "O 77%; turns SiO₄ groups"}, {"frequency_cm-1": 266, "symmetry": "A1", "area_percent_of_strongest": 1, "kinetic_energy_and_motion": "O 78%; turns SiO₄ groups"}, {"frequency_cm-1": 268, "symmetry": "A2", "area_percent_of_strongest": "<1", "kinetic_energy_and_motion": "O 47%, Ga 38%"}, {"frequency_cm-1": 291, "symmetry": "B2", "area_percent_of_strongest": "<1", "kinetic_energy_and_motion": "O 69%, Ga 16%; turns SiO₄ groups"}, {"frequency_cm-1": 294, "symmetry": "B2", "area_percent_of_strongest": 2, "kinetic_energy_and_motion": "O 56%, Ga 23%"}, {"frequency_cm-1": 296, "symmetry": "B1", "area_percent_of_strongest": "<1", "kinetic_energy_and_motion": "O 54%, Si 20%, Ga 18%"}, {"frequency_cm-1": 308, "symmetry": "B1", "area_percent_of_strongest": "<1", "kinetic_energy_and_motion": "O 59%, Li 28%"}, {"frequency_cm-1": 315, "symmetry": "A1", "area_percent_of_strongest": 5, "kinetic_energy_and_motion": "O 74%"}, {"frequency_cm-1": 321, "symmetry": "A2", "area_percent_of_strongest": "<1", "kinetic_energy_and_motion": "O 75%, Li 24%"}, {"frequency_cm-1": 323, "symmetry": "B2", "area_percent_of_strongest": "<1", "kinetic_energy_and_motion": "O 80%"}, {"frequency_cm-1": 339, "symmetry": "B2", "area_percent_of_strongest": "<1", "kinetic_energy_and_motion": "Li 56%, O 41%"}, {"frequency_cm-1": 343, "symmetry": "B1", "area_percent_of_strongest": "<1", "kinetic_energy_and_motion": "O 51%, Li 45%"}, {"frequency_cm-1": 351, "symmetry": "A2", "area_percent_of_strongest": "<1", "kinetic_energy_and_motion": "Li 55%, O 42%"}, {"frequency_cm-1": 355, "symmetry": "A1", "area_percent_of_strongest": 4, "kinetic_energy_and_motion": "Li 64%, O 33%"}, {"frequency_cm-1": 362, "symmetry": "A1", "area_percent_of_strongest": 2, "kinetic_energy_and_motion": "Li 78%, O 18%"}, {"frequency_cm-1": 368, "symmetry": "B1", "area_percent_of_strongest": "<1", "kinetic_energy_and_motion": "Li 58%, O 27%"}, {"frequency_cm-1": 370, "symmetry": "B2", "area_percent_of_strongest": 1, "kinetic_energy_and_motion": "Li 81%, O 17%"}, {"frequency_cm-1": 374, "symmetry": "B1", "area_percent_of_strongest": 2, "kinetic_energy_and_motion": "Li 81%, O 18%"}, {"frequency_cm-1": 377, "symmetry": "A1", "area_percent_of_strongest": 3, "kinetic_energy_and_motion": "Li 57%, O 31%"}, {"frequency_cm-1": 377, "symmetry": "A2", "area_percent_of_strongest": "<1", "kinetic_energy_and_motion": "Li 67%, O 26%"}, {"frequency_cm-1": 382, "symmetry": "A1", "area_percent_of_strongest": 7, "kinetic_energy_and_motion": "Li 70%, O 25%"}, {"frequency_cm-1": 383, "symmetry": "B2", "area_percent_of_strongest": 1, "kinetic_energy_and_motion": "Li 69%, O 23%"}, {"frequency_cm-1": 387, "symmetry": "A2", "area_percent_of_strongest": "<1", "kinetic_energy_and_motion": "Li 72%, O 22%"}, {"frequency_cm-1": 395, "symmetry": "A1", "area_percent_of_strongest": 16, "kinetic_energy_and_motion": "Li 49%, O 44%"}, {"frequency_cm-1": 395, "symmetry": "A2", "area_percent_of_strongest": "<1", "kinetic_energy_and_motion": "Li 49%, O 39%"}, {"frequency_cm-1": 399, "symmetry": "B1", "area_percent_of_strongest": 5, "kinetic_energy_and_motion": "Li 65%, O 34%"}, {"frequency_cm-1": 403, "symmetry": "B2", "area_percent_of_strongest": 3, "kinetic_energy_and_motion": "Li 80%, O 18%"}, {"frequency_cm-1": 406, "symmetry": "B1", "area_percent_of_strongest": "<1", "kinetic_energy_and_motion": "O 50%, Li 48%"}, {"frequency_cm-1": 410, "symmetry": "A1", "area_percent_of_strongest": 18, "kinetic_energy_and_motion": "Li 56%, O 34%"}, {"frequency_cm-1": 410, "symmetry": "B2", "area_percent_of_strongest": 6, "kinetic_energy_and_motion": "O 56%, Li 44%"}, {"frequency_cm-1": 413, "symmetry": "A2", "area_percent_of_strongest": "<1", "kinetic_energy_and_motion": "Li 53%, O 31%"}, {"frequency_cm-1": 414, "symmetry": "B2", "area_percent_of_strongest": "<1", "kinetic_energy_and_motion": "Li 58%, O 35%"}, {"frequency_cm-1": 415, "symmetry": "A2", "area_percent_of_strongest": 1, "kinetic_energy_and_motion": "Li 52%, O 45%"}, {"frequency_cm-1": 415, "symmetry": "B1", "area_percent_of_strongest": 2, "kinetic_energy_and_motion": "Li 73%, O 24%"}, {"frequency_cm-1": 420, "symmetry": "A1", "area_percent_of_strongest": 6, "kinetic_energy_and_motion": "Li 57%, O 38%"}, {"frequency_cm-1": 421, "symmetry": "A2", "area_percent_of_strongest": 1, "kinetic_energy_and_motion": "Li 81%"}, {"frequency_cm-1": 425, "symmetry": "B1", "area_percent_of_strongest": "<1", "kinetic_energy_and_motion": "Li 64%, O 28%"}, {"frequency_cm-1": 431, "symmetry": "B2", "area_percent_of_strongest": "<1", "kinetic_energy_and_motion": "Li 52%, O 37%"}, {"frequency_cm-1": 440, "symmetry": "B2", "area_percent_of_strongest": "<1", "kinetic_energy_and_motion": "Li 74%, O 17%"}, {"frequency_cm-1": 441, "symmetry": "A2", "area_percent_of_strongest": 2, "kinetic_energy_and_motion": "Li 62%, O 28%"}, {"frequency_cm-1": 442, "symmetry": "A1", "area_percent_of_strongest": 6, "kinetic_energy_and_motion": "Li 74%, O 21%"}, {"frequency_cm-1": 448, "symmetry": "A2", "area_percent_of_strongest": 3, "kinetic_energy_and_motion": "Li 55%, O 41%"}, {"frequency_cm-1": 452, "symmetry": "A1", "area_percent_of_strongest": 8, "kinetic_energy_and_motion": "Li 57%, O 38%"}, {"frequency_cm-1": 460, "symmetry": "B1", "area_percent_of_strongest": 5, "kinetic_energy_and_motion": "Li 69%, O 27%"}, {"frequency_cm-1": 461, "symmetry": "A1", "area_percent_of_strongest": 34, "kinetic_energy_and_motion": "Li 59%, O 32%"}, {"frequency_cm-1": 475, "symmetry": "B2", "area_percent_of_strongest": "<1", "kinetic_energy_and_motion": "Li 46%, O 46%"}, {"frequency_cm-1": 475, "symmetry": "B1", "area_percent_of_strongest": 1, "kinetic_energy_and_motion": "Li 55%, O 35%"}, {"frequency_cm-1": 477, "symmetry": "B2", "area_percent_of_strongest": "<1", "kinetic_energy_and_motion": "Li 74%, O 22%"}, {"frequency_cm-1": 477, "symmetry": "A2", "area_percent_of_strongest": 2, "kinetic_energy_and_motion": "Li 53%, O 34%"}, {"frequency_cm-1": 485, "symmetry": "A2", "area_percent_of_strongest": "<1", "kinetic_energy_and_motion": "Li 76%, O 20%"}, {"frequency_cm-1": 486, "symmetry": "A1", "area_percent_of_strongest": 12, "kinetic_energy_and_motion": "Li 71%, O 23%"}, {"frequency_cm-1": 489, "symmetry": "B1", "area_percent_of_strongest": "<1", "kinetic_energy_and_motion": "O 46%, Li 43%"}, {"frequency_cm-1": 496, "symmetry": "B1", "area_percent_of_strongest": "<1", "kinetic_energy_and_motion": "Li 47%, O 41%"}, {"frequency_cm-1": 502, "symmetry": "B2", "area_percent_of_strongest": "<1", "kinetic_energy_and_motion": "Li 55%, O 39%"}, {"frequency_cm-1": 506, "symmetry": "A1", "area_percent_of_strongest": 23, "kinetic_energy_and_motion": "O 74%"}, {"frequency_cm-1": 510, "symmetry": "B2", "area_percent_of_strongest": 6, "kinetic_energy_and_motion": "O 52%, Li 39%"}, {"frequency_cm-1": 512, "symmetry": "B1", "area_percent_of_strongest": 3, "kinetic_energy_and_motion": "O 58%, Li 29%"}, {"frequency_cm-1": 519, "symmetry": "A2", "area_percent_of_strongest": "<1", "kinetic_energy_and_motion": "O 58%, Li 38%"}, {"frequency_cm-1": 520, "symmetry": "B1", "area_percent_of_strongest": 5, "kinetic_energy_and_motion": "O 55%, Li 35%"}, {"frequency_cm-1": 531, "symmetry": "A1", "area_percent_of_strongest": 100, "kinetic_energy_and_motion": "O 65%, Li 32%"}, {"frequency_cm-1": 538, "symmetry": "B2", "area_percent_of_strongest": 10, "kinetic_energy_and_motion": "Li 50%, O 38%"}, {"frequency_cm-1": 557, "symmetry": "B1", "area_percent_of_strongest": 7, "kinetic_energy_and_motion": "O 47%, Li 43%"}, {"frequency_cm-1": 560, "symmetry": "A1", "area_percent_of_strongest": 5, "kinetic_energy_and_motion": "Li 46%, O 41%"}, {"frequency_cm-1": 562, "symmetry": "A2", "area_percent_of_strongest": "<1", "kinetic_energy_and_motion": "O 56%, Li 29%"}, {"frequency_cm-1": 569, "symmetry": "A2", "area_percent_of_strongest": 1, "kinetic_energy_and_motion": "O 55%, Li 22%, Si 20%; bends SiO₄ groups"}, {"frequency_cm-1": 571, "symmetry": "B2", "area_percent_of_strongest": 14, "kinetic_energy_and_motion": "O 72%, Ga 18%; stretches Ga–O"}, {"frequency_cm-1": 572, "symmetry": "A1", "area_percent_of_strongest": 31, "kinetic_energy_and_motion": "O 63%, Si 25%; bends SiO₄ groups"}, {"frequency_cm-1": 585, "symmetry": "A2", "area_percent_of_strongest": "<1", "kinetic_energy_and_motion": "O 65%; stretches Ga–O"}, {"frequency_cm-1": 594, "symmetry": "B2", "area_percent_of_strongest": 6, "kinetic_energy_and_motion": "O 60%, Li 24%; bends SiO₄ groups"}, {"frequency_cm-1": 596, "symmetry": "B1", "area_percent_of_strongest": 2, "kinetic_energy_and_motion": "O 58%, Li 23%, Si 18%; bends SiO₄ groups"}, {"frequency_cm-1": 618, "symmetry": "B2", "area_percent_of_strongest": 7, "kinetic_energy_and_motion": "O 67%, Si 21%; bends SiO₄ groups"}, {"frequency_cm-1": 648, "symmetry": "A2", "area_percent_of_strongest": 4, "kinetic_energy_and_motion": "O 82%; bends SiO₄ groups"}, {"frequency_cm-1": 651, "symmetry": "A1", "area_percent_of_strongest": 6, "kinetic_energy_and_motion": "O 80%; bends SiO₄ groups"}, {"frequency_cm-1": 654, "symmetry": "B1", "area_percent_of_strongest": "<1", "kinetic_energy_and_motion": "O 71%; bends SiO₄ groups"}, {"frequency_cm-1": 686, "symmetry": "A1", "area_percent_of_strongest": 8, "kinetic_energy_and_motion": "O 88%; stretches Ga–O"}, {"frequency_cm-1": 686, "symmetry": "B1", "area_percent_of_strongest": 2, "kinetic_energy_and_motion": "O 87%; stretches Ga–O"}, {"frequency_cm-1": 733, "symmetry": "B2", "area_percent_of_strongest": "<1", "kinetic_energy_and_motion": "O 91%; stretches Ga–O"}, {"frequency_cm-1": 753, "symmetry": "A2", "area_percent_of_strongest": 3, "kinetic_energy_and_motion": "O 90%; stretches Ga–O"}, {"frequency_cm-1": 790, "symmetry": "B2", "area_percent_of_strongest": "<1", "kinetic_energy_and_motion": "O 69%, Si 30%; stretches Si–O antisymmetrically"}, {"frequency_cm-1": 803, "symmetry": "B1", "area_percent_of_strongest": 1, "kinetic_energy_and_motion": "O 65%, Si 35%; stretches Si–O antisymmetrically"}, {"frequency_cm-1": 805, "symmetry": "A1", "area_percent_of_strongest": 2, "kinetic_energy_and_motion": "O 64%, Si 35%; stretches Si–O antisymmetrically"}, {"frequency_cm-1": 810, "symmetry": "A2", "area_percent_of_strongest": 1, "kinetic_energy_and_motion": "O 67%, Si 31%; stretches Si–O antisymmetrically"}, {"frequency_cm-1": 832, "symmetry": "B2", "area_percent_of_strongest": 2, "kinetic_energy_and_motion": "O 90%; stretches Si–O"}, {"frequency_cm-1": 836, "symmetry": "B1", "area_percent_of_strongest": 3, "kinetic_energy_and_motion": "O 93%; stretches Si–O"}, {"frequency_cm-1": 840, "symmetry": "A1", "area_percent_of_strongest": 8, "kinetic_energy_and_motion": "O 93%; stretches Si–O"}, {"frequency_cm-1": 848, "symmetry": "A2", "area_percent_of_strongest": "<1", "kinetic_energy_and_motion": "O 92%; stretches Si–O symmetrically"}, {"frequency_cm-1": 936, "symmetry": "B2", "area_percent_of_strongest": 10, "kinetic_energy_and_motion": "O 67%, Si 32%; stretches Si–O antisymmetrically"}, {"frequency_cm-1": 941, "symmetry": "A1", "area_percent_of_strongest": 37, "kinetic_energy_and_motion": "O 63%, Si 37%; stretches Si–O antisymmetrically"}, {"frequency_cm-1": 947, "symmetry": "A2", "area_percent_of_strongest": 2, "kinetic_energy_and_motion": "O 62%, Si 38%; stretches Si–O antisymmetrically"}, {"frequency_cm-1": 952, "symmetry": "B1", "area_percent_of_strongest": 7, "kinetic_energy_and_motion": "O 62%, Si 37%; stretches Si–O antisymmetrically"}, {"frequency_cm-1": 1008, "symmetry": "A2", "area_percent_of_strongest": 4, "kinetic_energy_and_motion": "O 54%, Si 46%; stretches Si–O antisymmetrically"}, {"frequency_cm-1": 1008, "symmetry": "A1", "area_percent_of_strongest": 15, "kinetic_energy_and_motion": "O 54%, Si 46%; stretches Si–O antisymmetrically"}, {"frequency_cm-1": 1012, "symmetry": "B2", "area_percent_of_strongest": 2, "kinetic_energy_and_motion": "O 54%, Si 45%; stretches Si–O antisymmetrically"}, {"frequency_cm-1": 1047, "symmetry": "B1", "area_percent_of_strongest": 1, "kinetic_energy_and_motion": "O 55%, Si 43%; stretches Si–O antisymmetrically"}], "optical_modes_by_where_symmetry_allows_them": {"Raman": "30A2", "Raman and infrared": "29A1 + 29B1 + 29B2"}, "mean_electronic_permittivity": 2.77}, "structure": {"cell": {"a": 5.376, "b": 15.544, "c": 4.846}, "sites": [["Li", "4a", 0.1647, 0.0053, 0], ["Li", "4a", 0.167, 0.593, 0.0032], ["Li", "4a", 0.1776, 0.1952, 0.0035], ["Ga", "4a", 0.1684, 0.8009, 0.0049], ["Si", "4a", 0.1665, 0.4024, 0.9997], ["O", "4a", 0.119, 0.6015, 0.4017], ["O", "4a", 0.1597, 0.2034, 0.4076], ["O", "4a", 0.1821, 0.3949, 0.3427], ["O", "4a", 0.1838, 0.9859, 0.3994], ["O", "4a", 0.1867, 0.8132, 0.3876]], "relaxed_in": "r²SCAN", "starting_structure": "a calculated one from the Materials Project"}, "ground_state": {"method": "r²SCAN", "program": "dft", "energy_above_hull_meV_per_atom": 0, "magnetic_order": "none"}, "notes_on_the_results": {"notes": ["In the vibration at 531 cm⁻¹, with the largest move of an atom taken as 0.1 Å, the first-order changes of length include 0.00 to +0.02 Å for Si–O (1.60 to 1.69 Å long, and changing most at 1.69), −0.02 to +0.04 Å for Ga–O (1.83 to 1.87 Å long, and changing most at 1.83) and −0.08 to +0.13 Å for Li–O (1.89 to 2.05 Å long, and changing most at 1.89).", "For the three strongest lines, the sites with at least 15% of the kinetic energy are: Li3 (31%), O2 (28%) and O5 (21%) in the A1 line at 531 cm⁻¹; O1 (44%) and Si (37%) in the A1 line at 941 cm⁻¹; Li1 (31%) and O3 (17%) in the A1 line at 461 cm⁻¹. An element's sites are numbered in the structure's order.", "Polar modes are given at their transverse frequencies, with only the Raman area that is scattered within about 15 cm⁻¹ of those. Their longitudinal and oblique waves scatter at other frequencies, up to 1080 cm⁻¹, and are left out of the lines, the total and the shares."]}, "run_times": {"this_property": ["r²SCAN DFPT Γ-point phonons, permittivity and Born charges with their ground state (40 atoms, 24 k-points, further k-points of its own for the field's response): 4.0 min on 16 vCPUs (Intel Xeon).", "r²SCAN DFPT Raman tensors and χ⁽²⁾ with their ground state (40 atoms, 12 k-points, 40-point k-mesh for the density and further k-points of its own for the field's response): 64 s on 16 vCPUs (AMD EPYC).", "Together these used 81 vCPU-minutes."]}}